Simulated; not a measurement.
{"formula": "LaYS2", "space_group": "P4/mmm", "property": "band gap", "method": {"name": "HSE06, without phonons or spin–orbit coupling", "program": "dft", "known_error": "In our tests HSE06 closed several narrow gaps, of up to 0.3 eV, and an optical one of 0.75 eV. A zero can also be false where the real crystal has a lower symmetry."}, "notes": ["The calculation keeps the crystal's symmetry, so it could miss a gap that needs orbitals or charges to order, or atoms to pair."], "values": {"band_gap_eV": 0.0}, "structure": {"cell": {"a": 4.049, "c": 5.718}, "sites": [["La", "1a", 0, 0, 0], ["Y", "1d", 0.5, 0.5, 0.5], ["S", "1b", 0, 0, 0.5], ["S", "1c", 0.5, 0.5, 0]], "relaxed_in": "r²SCAN", "starting_structure": "a calculated one from the Open Quantum Materials Database"}, "ground_state": {"method": "r²SCAN", "program": "dft", "energy_above_hull_meV_per_atom": 57, "band_gap_eV": 0.0, "magnetic_order": "none"}, "notes_on_the_results": {"notes": ["The remaining notes are on the crystal's structure and ground state.", "The crystal lies 57 meV per atom above another structure of this formula, one built by analogy with a form of LaTmS₂, in space group R-3m."]}, "run_times": {"this_property": ["HSE06 single point with band energies (4 atoms, 245 k-points, bands at 7 k-points): 12 s on 16 vCPUs (AMD EPYC)."]}}